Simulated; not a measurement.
{"series": "Capture at the levels of Fe_Ga in β-Ga₂O₃", "what_changes": "the charge", "about": "These values are gathered from the members' own records, and the series may have further members that aren't given here. A pair of members is compared in the methods that have both. The methods disagree on it if two put it in opposite orders, each by more than any stated margin, and it's otherwise too close to tell if one is within that margin. Signs are counted likewise. A percentage is null where the mean size is within the margin. Agreement between methods doesn't show that they're right.", "quantities": [{"quantity": "the level above the valence band, in eV", "methods_and_checks": ["DFT, in supercells of 120 to 224 sites, with the screened hybrid HSE06, r²SCAN with 1/ε∞ of exact exchange (DD-r²SCAN), the middle-range hybrid HISS and plain r²SCAN. Each has its own band edges and its own curves, along the line between the two charges' minima. A small v is a vacancy. HSE06's levels passed their lab check, missing 55 measured ones, mostly in Si, Ge and GaN, by 0.13 eV on average (10% of the gap), while HISS's and r²SCAN's failed it. HSE06's differences within a host missed by 0.14 eV, nearly their own mean size, its only three in oxides were about 0.4 eV too shallow, and no gate oxide or silicon nitride was checked."], "members": [{"member": "(+1/0)", "note": "It lies on site 2 of Ga's 2 kinds (6 O at a mean 2.00 Å in the crystal). Its own record has further notes.", "HSE06": 0.65, "DD-r²SCAN": 0.89, "HISS": 0.79, "r²SCAN": 0.49}, {"member": "(0/-1)", "note": "It lies on site 2 of Ga's 2 kinds (6 O at a mean 2.00 Å in the crystal). Its own record has further notes. It's outside the gap in r²SCAN.", "HSE06": 3.76, "DD-r²SCAN": 4.56, "HISS": 4.07, "r²SCAN": 3.16}], "agreement": {"margin": 0.03, "all methods": {"on_each_member's_sign": {"agree": 2, "disagree": 0}, "on_each_pair's_order": {"disagree": 0}}, "DD-r²SCAN against HSE06": {"on_each_member's_sign": {"agree": 2, "disagree": 0}, "on_each_pair's_order": {"disagree": 0}, "mean_difference": 0.52, "mean_absolute_difference_as_percent_of_the_mean_size": 23.6, "mean_absolute_difference_in_changes_between_members_as_percent_of_their_mean_size": 18.0}, "HISS against HSE06": {"on_each_member's_sign": {"agree": 2, "disagree": 0}, "on_each_pair's_order": {"disagree": 0}, "mean_difference": 0.225, "mean_absolute_difference_as_percent_of_the_mean_size": 10.2, "mean_absolute_difference_in_changes_between_members_as_percent_of_their_mean_size": 5.5}, "r²SCAN against HSE06": {"on_each_member's_sign": {"agree": 2, "disagree": 0}, "on_each_pair's_order": {"disagree": 0}, "mean_difference": -0.38, "mean_absolute_difference_as_percent_of_the_mean_size": 17.2, "mean_absolute_difference_in_changes_between_members_as_percent_of_their_mean_size": 14.1}}}, {"quantity": "the mean of the two charges' relaxation energies, in eV", "methods_and_checks": ["DFT, in supercells of 120 to 224 sites, with the screened hybrid HSE06, r²SCAN with 1/ε∞ of exact exchange (DD-r²SCAN), the middle-range hybrid HISS and plain r²SCAN. Each has its own band edges and its own curves, along the line between the two charges' minima. A small v is a vacancy. These missed their lab check: 20 in HSE06, mostly in GaN, were too large by 0.17 eV on average (53% of their mean), as an offset and not a factor, though changes within a host were good to 28%."], "members": [{"member": "(+1/0)", "note": "It lies on site 2 of Ga's 2 kinds (6 O at a mean 2.00 Å in the crystal). Its own record has further notes. HSE06's and r²SCAN's rest on an extended curve.", "HSE06": 1.07, "DD-r²SCAN": 1.03, "HISS": 1.16}, {"member": "(0/-1)", "note": "It lies on site 2 of Ga's 2 kinds (6 O at a mean 2.00 Å in the crystal). Its own record has further notes. r²SCAN's rests on an extended curve.", "DD-r²SCAN": 1.02, "HISS": 1.05, "r²SCAN": 0.69}]}, {"quantity": "the classical barrier to capturing an electron, in eV, where the level is in the gap and the curves give one under 2.5", "methods_and_checks": ["DFT, in supercells of 120 to 224 sites, with the screened hybrid HSE06, r²SCAN with 1/ε∞ of exact exchange (DD-r²SCAN), the middle-range hybrid HISS and plain r²SCAN. Each has its own band edges and its own curves, along the line between the two charges' minima. A small v is a vacancy. These missed their lab check: half of 16 in HSE06 were 0.12 to 2.3 eV where the measured activation energy is under 0.09, so a high one doesn't show that the real capture is slow."], "members": [{"member": "(+1/0)", "note": "It lies on site 2 of Ga's 2 kinds (6 O at a mean 2.00 Å in the crystal). Its own record has further notes."}, {"member": "(0/-1)", "note": "It lies on site 2 of Ga's 2 kinds (6 O at a mean 2.00 Å in the crystal). Its own record has further notes.", "HSE06": 0.06, "DD-r²SCAN": 0.0, "HISS": 0.02}]}, {"quantity": "the classical barrier to capturing a hole, in eV, where the level is in the gap and the curves give one under 2.5", "methods_and_checks": ["DFT, in supercells of 120 to 224 sites, with the screened hybrid HSE06, r²SCAN with 1/ε∞ of exact exchange (DD-r²SCAN), the middle-range hybrid HISS and plain r²SCAN. Each has its own band edges and its own curves, along the line between the two charges' minima. A small v is a vacancy. These missed their lab check: half of 16 in HSE06 were 0.12 to 2.3 eV where the measured activation energy is under 0.09, so a high one doesn't show that the real capture is slow."], "members": [{"member": "(+1/0)", "note": "It lies on site 2 of Ga's 2 kinds (6 O at a mean 2.00 Å in the crystal). Its own record has further notes. HSE06's, DD-r²SCAN's and r²SCAN's rest on an extended curve.", "HSE06": 0.03, "DD-r²SCAN": 0.0, "HISS": 0.02, "r²SCAN": 0.04}, {"member": "(0/-1)", "note": "It lies on site 2 of Ga's 2 kinds (6 O at a mean 2.00 Å in the crystal). Its own record has further notes."}]}]}